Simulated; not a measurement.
{"formula": "Ag8MnSe6", "space_group": "Pmn2_1", "property": "Bader charges", "method": {"name": "r²SCAN, with Bader's analysis of the density", "program": "our DFT code", "known_error": "In our tests on over 100 crystals, our DFT code's and VASP's mean charges of an element differed by 0.01 e in the median, and by about 0.3 e at most, in perchlorates, where our DFT code's match a calculation with all the electrons."}, "notes": ["Sites are numbered by element in the order of the structure's list, and are given only where an element's atoms differ by 0.05 e or more.", "A Bader charge is not an oxidation state: in a salt it's usually smaller, and in an alloy it also counts how the atoms share the space.", "Our own script averages the atoms' charges, and gives any maximum of the density on a bond between two like atoms of a non-metal or metalloid to those atoms.", "Electrons between the atoms, as in an electride, count as an atom's unless the density has a maximum there.", "The remaining notes are on the crystal's structure and ground state.", "r²SCAN can give a metal moments that are too large, or that the real one lacks, and can choose the wrong order."], "structure": {"cell": {"a": 7.894, "b": 7.754, "c": 10.898}, "sites": [["Ag", "2a", 0, 0.1388, 0], ["Ag", "2a", 0, 0.1816, 0.4449], ["Ag", "4b", 0.1893, 0.0107, 0.2464], ["Ag", "4b", 0.2017, 0.6321, 0.8446], ["Ag", "4b", 0.2478, 0.6642, 0.1183], ["Mn", "2a", 0, 0.7746, 0.4857], ["Se", "2a", 0, 0.2971, 0.2232], ["Se", "2a", 0, 0.5478, 0.6371], ["Se", "2a", 0, 0.7971, 1.0004], ["Se", "2a", 0, 0.999, 0.637], ["Se", "4b", 0.2498, 0.7226, 0.3698]], "relaxed_in": "r²SCAN", "starting_structure": "a calculated one from the Alexandria database"}, "values": {"mean_charges_e": {"Ag": 0.31, "Mn": 1.08, "Se": -0.59}, "charges_of_unlike_sites_e": {"Ag1": 0.35, "Ag2": 0.21, "Ag3": 0.3, "Ag4": 0.33, "Ag5": 0.32, "Se1": -0.49, "Se2": -0.59, "Se3": -0.54, "Se4": -0.63, "Se5": -0.64}, "mean_basin_volumes_Å3": {"Ag": 20.1, "Mn": 12.8, "Se": 26.6}}, "ground_state": {"method": "r²SCAN", "program": "our DFT code", "energy_above_hull_meV_per_atom": 32, "magnetic_order": "ferromagnetic"}, "run_times": {"this_property": ["Our DFT code, r²SCAN single point with Bader charges (30 atoms, 150 k-points, spin-polarised): 13 min on 16 vCPUs (Intel Xeon)."]}}